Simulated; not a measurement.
{"formula": "TlBr", "space_group": "Pm-3m", "property": "relaxed structure and ground state", "method": {"name": "r²SCAN+D4", "program": "dft", "in_general": "The crystal is relaxed with density functional theory in a plane-wave PAW code, using r²SCAN+D4, with spin. That is r²SCAN, a meta-GGA functional, with the D4 correction for dispersion forces. DFT starts from a learned potential's guess (PET-MAD or PET-OMat) where that lies near the starting structure, and from the starting structure too where the guess goes far. A few collinear magnetic orders are tried wherever a moment survives, and the relaxation keeps the starting symmetry unless such an order lowers it. All this is at 0 K, for perfectly ordered crystals, without zero-point energy, spin–orbit coupling or a Hubbard U. D4 adds an attraction between pairs of atoms, whose strength goes by their elements, their numbers of neighbours and their estimated charges, and a term for triples. For many elements the pairs' strength can change abruptly with the number of neighbours, which put steps of up to 40 meV per atom in the energies of their measured crystals as we scaled the cells. Such steps turned up with Be, Na, Mg, K, Ca, Cr, Mn, Fe, Co, Ni, Rb, Sr, Tc, Ru, Pd, In, Sn, Cs, Ba, Eu, Re, Os, Tl and Pb, though seldom with some of them. Smaller ones, of up to about 7 meV per atom, also turned up with some of the other elements, most often Mo and W.", "caveats": ["Spin–orbit coupling, which is left out, may narrow this gap. In our tests on 202 insulators with thallium, pooled over methods from PBE and r²SCAN to hybrids and G₀W₀, it took 0.15 eV off the gap in the median, and up to 1.0."]}, "notes": ["The dispersion term of r²SCAN+D4 can change abruptly with an atom's number of neighbours. As we scaled measured crystals' cells, this put steps of up to 13 meV per atom in the energies of some with Tl. We didn't check this crystal or its elements' references for such a step. One could make its cell and energy wrong."], "structure": {"cell": {"a": 3.991}, "sites": [["Tl", "1a", 0, 0, 0], ["Br", "1b", 0.5, 0.5, 0.5]], "relaxed_in": "r²SCAN+D4", "starting_structure": "a measured one from the Crystallography Open Database", "before_relaxation": {"space_group": "Pm-3m", "cell": {"a": 3.98}, "sites": [["Tl", "1a", 0, 0, 0], ["Br", "1b", 0.5, 0.5, 0.5]]}}, "values": {"volume_Å3_per_atom": 31.79, "density_g_per_cm3": 7.42, "formation_energy_eV_per_atom": -0.981, "band_gap_eV": 2.32, "least_direct_gap_eV": 2.32, "magnetic_order": "none"}, "measured": ["Measured at an unlisted temperature: a = 3.980 Å (Wyckoff, Crystal Structures, volume 1, 1963; COD 9008825). The relaxed volume is 0.8% larger."], "notes_on_the_results": {"notes": ["Relaxed TlBr: space group Pm-3m, 2 atoms in the primitive cell, 31.79 Å³ per atom, 7.42 g/cm³", "Neighbours: Tl has 8 Br at 3.46 Å [TlBr₈ cube]. Br has 8 Tl at 3.46 Å. The shortest Tl–Tl distance is 3.99 Å.", "Formation energy: −0.981 eV per atom, from hcp Tl (space group P6_3/mmc) and solid Br₂ (space group Cmce).", "Magnetism: no moments survive from a start with parallel spins.", "Band gap (r²SCAN+D4): 2.32 eV, direct, at X. Spin–orbit coupling, which is left out, may narrow this gap. In our tests on 202 insulators with thallium, pooled over methods from PBE and r²SCAN to hybrids and G₀W₀, it took 0.15 eV off the gap in the median, and up to 1.0."]}, "run_times": {"this_calculation": ["r²SCAN+D4 single point (2 atoms, 128 k-points, spin-polarised): 2 s on 4 vCPUs (Intel Xeon).", "r²SCAN+D4 relaxation, 2 runs (2 atoms): 3 s (128 k-points, 5 steps) and 4 s (686 k-points, 4 steps) on 4 vCPUs (Intel Xeon).", "r²SCAN+D4 single point with band energies, 2 runs (2 atoms, 128 k-points): 1 s (bands at 45 k-points) and 1 s (bands at 4 k-points) on 4 vCPUs (Intel Xeon).", "Together these used 44 vCPU-seconds."]}}